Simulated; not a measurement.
{"formula": "GeS", "space_group": "P2_1/m", "property": "point defect", "of": {"defect": "Ge vacancy"}, "method": {"name": "HSE06 supercell at one k-point, with the atoms held where r²SCAN+rVV10 left them after a search in PBEsol, and corrected for its size", "program": "VASP 6.6.1, with our DFT code for the band gap and the permittivities, our DFT code for the step to the valence-band top, and pydefect 0.10.1 for the correction", "known_error": "This sort of defect wasn't checked systematically, but donors' levels deeper than 0.1 eV were 0.3 eV from measured ones on average, and anion vacancies' 0.5 eV. Any check of this hybrid's levels against measurement, here or in the notes, used r²SCAN's step from the supercell's highest filled level to the valence-band top. None was repeated with the hybrid's own step, which is used here. That step is calculated in our DFT code, and is taken to be the same in VASP."}, "notes": ["Charges from +2 to −2 were calculated, in a supercell of 48 atoms whose images lie 10.6 Å apart. There, at one mean-value k-point, away from Γ, VASP relaxed 24 defect structures with PBEsol, and then, with r²SCAN+rVV10, the best at each charge that the defect held. A relaxation stops, often at its first step in the second functional, once it is predicted to gain under 4 meV more in the first or 8 meV in the second, and that gain is counted. One that runs out of steps may have up to 50 meV left. The size correction (after Kumagai and Oba) uses a static permittivity of 10 to 40 by axis.", "At a charge of 0 or above, the vacancy's holes can bond the anions around it in many ways. So further starting structures brought those anions together, or moved one towards the empty site. The most promising new structures, if any, were also relaxed in r²SCAN+rVV10, and count where it finds them clearly lower. A still lower one isn't ruled out.", "A shallow level's depth isn't the hybrid's own, since the model takes its mass and permittivity from the study in r²SCAN."], "caution": "Some of these results are doubtful; see the notes after them.", "structure": {"cell": {"a": 4.495, "b": 3.636, "c": 5.639, "beta": 110.66}, "sites": [["Ge", "2e", 0.2421, 0.25, 0.389], ["S", "2e", 0.1326, 0.25, 0.7771]], "relaxed_in": "r²SCAN+rVV10", "starting_structure": "a calculated one from the Alexandria database"}, "values": {"host_band_gap_eV": 0.47, "stable_charges": [0, -1, -2], "transition_levels": [{"charges": "0/-1", "above_valence_band_eV": 0.0, "below_conduction_band_eV": 0.47, "kind": "shallow acceptor"}, {"charges": "-1/-2", "above_valence_band_eV": 0.03, "below_conduction_band_eV": 0.44, "kind": "shallow acceptor"}]}, "ground_state": {"method": "r²SCAN+rVV10", "program": "our DFT code", "energy_above_hull_meV_per_atom": 50, "magnetic_order": "none"}, "notes_on_the_results": {"notes": ["The perfect crystal gains by a distortion that a defect or a carrier set off in another calculation, so it is probably unstable at 0 K, and these numbers are for the undistorted form.", "VASP then ran HSE06 on four of the defect's structures and on the perfect cell, with the atoms held. Those are the states that were stable in r²SCAN or might become so, and the hybrid hasn't tested any other charge. The valence-band top is the perfect cell's highest level, moved by HSE06's own step from its k-point to the true top, and the gap of 0.5 eV is HSE06's by our DFT code. The step from the perfect cell's highest filled level to the valence-band top is 0.65 eV, by two HSE06 runs in our DFT code on r²SCAN+rVV10's structures: the perfect supercell at its one k-point, and the crystal's own cell on a k-mesh. Having only one k-point shifts that level, usually downwards through the exact exchange, and counting the step from it cancels that error.", "A hybrid can put a charge's structures and spins in another order than r²SCAN+rVV10 does, and tends to favour bonds between anions. So any other one that r²SCAN+rVV10 had relaxed was to be repeated too, if by r²SCAN+rVV10's differences of energy it would come within 0.2 eV of being stable in HSE06, within 0.5 eV at a charge that HSE06 hadn't yet run, or within 0.8 eV where it has more such bonds than r²SCAN+rVV10's choice. That added one run, at a charge of 0, but that changes none of the stable states.", "As the Fermi level rises through the gap, the defect's charge goes from 0 to −1, then −2. (0/−1) is shallow: no deeper state of its hole was found, and a hydrogen-like model with a calculated band mass of 0.21 free-electron masses binds it by under 0.01 eV. (−1/−2) is shallow: no deeper state of its hole was found, and a hydrogen-like model with a calculated band mass of 0.21 free-electron masses binds it by roughly 0.026 eV. No positive state was found to be stable in the gap.", "Counting from the valence-band top, the study from r²SCAN+rVV10's energies, in the same gap, has (0/−1) shallow, under 0.01 eV from the valence-band top by a hydrogen-like model; (−1/−2) shallow, about 0.026 eV from the valence-band top by a hydrogen-like model.", "At a charge of −2, its 3 nearest S (at first 2.42 Å away) move by up to 0.1 Å outwards and 0.1 Å inwards, and its 2 nearest Ge (at first 2.86 Å away) move about 0.05 Å outwards.", "The remaining notes are on the crystal's structure and ground state.", "Another structure of this formula, a measured one (COD 2107064) in space group Pnma, whose strongest bonds, judged by their lengths, form layers, lies 30 meV per atom below the crystal.", "In r²SCAN+rVV10, a gap as narrow as this crystal's is often half the real one, or less."]}, "run_times": {"this_property": ["Our DFT code, r²SCAN single point, 2 runs (4 atoms): 4 s (96 k-points) and 8 s (420 k-points) on 4 vCPUs (AMD EPYC).", "Our DFT code, r²SCAN single point with band energies, 4 runs (4 atoms, 270 k-points): from 5 s (bands at 20 k-points) to 10 s (bands at 390 k-points) on 4 vCPUs (AMD EPYC), summing to 29 s.", "Our DFT code, HSE06 single point with band energies, 3 runs (4 atoms, 180 k-points): from 54 s (bands at 5 k-points) to 69 s (bands at 10 k-points) on 16 vCPUs (AMD EPYC), summing to 3.0 min.", "Our DFT code, r²SCAN single point with band energies (4 atoms, 200 k-points, bands at 4 k-points): 6 s on 4 vCPUs (AMD EPYC).", "Our DFT code, r²SCAN DFPT Γ-point phonons, permittivity and Born charges with their ground state (4 atoms, 420 k-points, further k-points of its own for the field's response): 32 s on 16 vCPUs (AMD EPYC).", "pydefect, finite-size charge corrections, 23 runs: 2 to 3 s each on 4 vCPUs, summing to 50 s.", "Our DFT code, HSE06 single point of the perfect supercell for the step to the valence-band top (48 atoms, 1 k-point): 7 s on 16 vCPUs (Intel Xeon).", "Our DFT code, HSE06 single point with band edges for the step to the valence-band top (4 atoms, 210 k-points): 6 s on 16 vCPUs (Intel Xeon).", "Its runs, timed or not, include those on the perfect crystal, and the semilocal search for the defect's structures."]}}